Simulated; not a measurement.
{"title": "the first reaction of H₂O₂ near the Si–Si chain bond of (*Si)(*SiH)₂SiF, on Si(110), with one H on each top Si atom", "sort": "an etchant's first reaction at a bond", "process": "chemical etching, by neutral molecules or atoms in a vacuum, with no ions, light or solvent", "equation": "the surface + H₂O₂(g) → H₂O (near the surface, with no covalent bond to it) + O (on the site's own Si49 and its neighbour Si56), with the surface's Si49–Si56 (the named bond) parted", "notation": "A star marks an atom that is bound to the rest of the solid, a dot a dangling bond, and (g) one molecule or atom in the gas.", "surface": "Si(110), with one H on each top Si atom. On the reacting Si atom, F took the place of H.", "molecules": ["H₂O₂, hydrogen peroxide"], "method": {"slab": "The slab was cut from the bulk crystal, with 5 atomic layers and an H-capped back. The lowest layer and its H are held. For this record DFT relaxed all but the 24 held atoms of the slab's 84 (Si₆₀H₂₃F), in a periodic cell of 11.53 by 10.87 Å at 90° (1.25 nm²) that is 25 Å high. The cell's sides and the held atoms' places were set beforehand, with our DFT code, another plane-wave PAW code.", "dft": "Plane-wave PAW DFT in VASP 6.6.1, with a cutoff of 500 eV, a 2×2 mesh of k-points shifted from Γ by 0.5 and 0.5 of a step, Gaussian smearing of 0.01 eV and a dipole correction. Each gas is one molecule in a box, at the same cutoff. The PAW datasets are VASP's F_GW_new, H_GW, O_GW_new and Si, whose projectors are applied in real space on slabs. Structures were converged on r²SCAN+rVV10's own forces, to 0.03 eV/Å unless a doubt says otherwise, by our optimiser, in which a learned potential only chooses the next point. Each energy is then a single point from a fresh start, with its total moment held at a whole number. Where a closed shell on a slab had orbitals that polarise easily, or a narrow gap, a start with opposed moments was tried too, and a triplet if that won, if the gap was narrow or, in r²SCAN+rVV10, if one atom had filled and empty levels close together. A molecule with a small gap was tried at other total moments. Other methods began from r²SCAN+rVV10's moments, and on a slab kept an open shell's total. The lowest state is given, and that search can miss a lower one. The values in HSE06-D3(BJ), rev-vdW-DF2 and RPBE are such single points on r²SCAN+rVV10's structures, and not those methods' own minima or saddles. RPBE has no dispersion term, so can put a state that dispersion binds, as it does a large adsorbed molecule, far too high. Short launches in RPBE start each run, seed its spins, and print the charges of r²SCAN+rVV10's orbitals, which they then hold still. Their energies and forces, of which VASP can warn, aren't used. HSE06's exact exchange is on VASP's coarser grid (PRECFOCK = Fast), which by an estimate puts about 1% of such cases off by 0.02 to 0.05 eV, or over 10% of a small value.", "search": "Paths were searched with the potential PET-MAD (PET-MAD-S 1.6, learned from r²SCAN without spin), with D3(BJ) added. From 5 choices of reacting atoms it relaxed 112 poses with the bonds half made, tried to climb from 16 of them to saddles, and drove the bonds from 10 other starts, and found 14 paths, repeats included. The choices were of these sorts: end on; side on. 5 of the lowest paths were then tried in DFT. The record gives one that runs downhill from the gas if there is one, and otherwise the lowest, preferring those without side reactions. Each saddle has a negative curvature in DFT, and was followed down on both sides. A lower path, or another reaction altogether, may exist. Any barrier between the gas and the path's start wasn't searched for in DFT. Beside those counts, a second search from 40 new starts, with another learned potential, offered DFT no further path. Paths that begin after some other reaction were refused. That was so for 1 of the first search's tries, so another reaction may come first.", "clusters": "A value “on a cluster” is the slab's in HSE06-D3(BJ), plus the named method's less HSE06-D3(BJ)'s on H15FO2Si6, which is cut from each structure around the reacting atoms, with H on its 10 cut bonds. A gas is its own cluster. Those runs are PySCF's, all-electron and scalar-relativistic (X2C), with density fitting and no counterpoise correction. The functionals are in x2c-TZVPPall with added diffuse functions, and the VV10 and rVV10 terms are evaluated on densities that were converged without them. CCSD(T) is on restricted Hartree–Fock orbitals in x2c-TZVPPall, with a frozen core, and without the empty natural orbitals that MP2 and HSE06 hardly fill. MP2 adds those orbitals and the step to x2c-QZVPPall with diffuse functions, without extrapolating. Whatever the cluster leaves out, such as most of a molecule's binding by dispersion, stays the hybrid's. As a test of the cut, the change from r²SCAN+rVV10 to HSE06-D3(BJ) in the reaction energy differs by 0.00 eV between cluster and slab, or 0% of that value. In six steps of deposition, ωB97M-V's values on a cluster lay a mean 0.07 eV (6%) from its values on the whole slab in our DFT code, mostly binding more, and 0.19 eV (25%) for one adsorption.", "zero_point_terms": "They are harmonic, from the vibrations of 11 atoms at and around the reacting bonds, with all the others held. DFT's are from central differences of 0.03 Å, which soften the turning of an X–H, so that a free H₂'s or HF's reads up to about 200i cm⁻¹. "}, "known_errors": ["Where 17 saddles from the same search were set against experiments, mostly for small molecules on silicon and metals, r²SCAN+rVV10's energy from the gas was off by 0.38 eV on average (70% of their mean size), and too low in 16. Against seven measured activation energies of eliminations from silanes, halodisilanes and germanes in the gas, r²SCAN+rVV10 with zero-point terms was off by 0.18 eV on average (8%), and missed our mark on the changes between like reactions (0.28 eV off, or about 100% of their mean size). On those molecules ωB97M-V (7%) and CCSD(T) (5%) met our marks. The highest step of one atom's removal didn't predict the measured activation energies of eight whole etches of Si and SiO₂, and missed our mark. Three of those, all by halogens or their atoms, had a stage for which no path to a stable product was found, and the other five were off by 0.8 eV on average (about 80%). These checks, and any counts of repeated searches, are from calculations in our DFT code, another code. The quickest 26 of 28 steps that were searched afresh in both codes had the same sort of outcome, though in one a search found only a part of the path. Their r²SCAN+rVV10 barriers and other energies differed by a mean 0.018 eV (under 2%), and by at most 0.05 eV but for two reaction energies (0.13 and 0.28 eV), whose searches probably found different products. The other 2 weren't compared.", "In a random 44 steps with a whole barrier, a harder search from another seed moved that by a mean 0.04 eV (3%), and lowered no highest saddle by over 0.05 eV, but in two it found only a barrier 0.3 or 0.5 eV (5 or 48%) higher. Of eight with a partial or stray path, it lowered one by 1.05 eV (75% of those barriers' mean). Of 11 with no barrier, it gave a saddle in one. ", "Energies are electronic ones, extrapolated to no smearing, with no zero-point, thermal or entropy terms and no spin–orbit coupling. They hold for this slab and coverage, and the slab's size wasn't varied for this case.", "Only this bond was searched, so the etchant may react more easily at another. "], "doubts": ["Some of these results are doubtful; see the notes after them."], "reacting_bonds": {"mechanism_searched": "A search for the cleavage of just this bond found no path from the whole etchant and surface. So this one asked only for one O–O bond's parting beside it, and the equation tells what followed.", "how_the_search_began": "end on", "bonds_to_break": ["O85–O86"], "pairs_that_the_search_drew_together": ["Si49–O85"]}, "outcome": "One saddle was found on the path.", "values": [{"quantity": "barrier", "definition": "The energy of the saddle less that of the path's start.", "eV": {"r²SCAN+rVV10": 0.59, "CCSD(T) on a cluster": null, "HSE06-D3(BJ)": 1.03, "rev-vdW-DF2": 0.46, "RPBE": 0.63, "ωB97M-V on a cluster": null}, "agreement": "The slab's 3 methods with dispersion span 0.57 eV, or 97% of r²SCAN+rVV10's value.", "zero_point_term_to_add_eV": {"r²SCAN+rVV10": -0.05}}, {"quantity": "saddle's energy from the gas", "definition": "The energy of the saddle less that of the reactants apart. It's negative where the saddle lies below the gas's level.", "eV": {"r²SCAN+rVV10": 0.28, "CCSD(T) on a cluster": null, "HSE06-D3(BJ)": 0.8, "rev-vdW-DF2": 0.19, "RPBE": 0.72, "ωB97M-V on a cluster": null}, "agreement": "The slab's 3 methods with dispersion agree on the sign, and span 0.61 eV, or 218% of r²SCAN+rVV10's value. RPBE, without dispersion, has the same sign as r²SCAN+rVV10.", "zero_point_term_to_add_eV": {"r²SCAN+rVV10": 0.0}}, {"quantity": "reverse barrier", "definition": "The energy of the saddle less that of the path's end.", "eV": {"r²SCAN+rVV10": 5.41, "CCSD(T) on a cluster": null, "HSE06-D3(BJ)": 5.76, "rev-vdW-DF2": 4.94, "RPBE": 4.91, "ωB97M-V on a cluster": null}, "agreement": "The slab's 3 methods with dispersion span 0.82 eV, or 15% of r²SCAN+rVV10's value.", "zero_point_term_to_add_eV": {"r²SCAN+rVV10": -0.05}}, {"quantity": "largest rise", "definition": "Each method's own largest rise from one state to a later one, between the reactants and the products, among the states that it calculated. In r²SCAN+rVV10 it's from the path's start to the saddle.", "eV": {"r²SCAN+rVV10": 0.59, "CCSD(T) on a cluster": null, "HSE06-D3(BJ)": 1.03, "rev-vdW-DF2": 0.46, "RPBE": 0.72, "ωB97M-V on a cluster": null}, "agreement": "The slab's 3 methods with dispersion span 0.57 eV, or 97% of r²SCAN+rVV10's value.", "zero_point_term_to_add_eV": {"r²SCAN+rVV10": -0.05}}, {"quantity": "adsorption energy", "definition": "The energy of the path's start less that of the reactants apart. It's negative where the gas binds, before it reacts. Only places near the reacting sites were searched.", "eV": {"r²SCAN+rVV10": -0.31, "CCSD(T) on a cluster": -0.25, "HSE06-D3(BJ)": -0.23, "rev-vdW-DF2": -0.26, "RPBE": 0.08, "ωB97M-V on a cluster": -0.27}, "agreement": "The slab's 3 methods with dispersion agree on the sign, and span 0.08 eV, or 26% of r²SCAN+rVV10's value. RPBE, without dispersion, has the opposite sign to r²SCAN+rVV10.", "zero_point_term_to_add_eV": {"r²SCAN+rVV10": 0.04}}, {"quantity": "reaction energy", "definition": "The energy of the path's end less that of the reactants apart. It's negative where the step releases energy. The product is the minimum in which this path ends, and may not be the lowest.", "eV": {"r²SCAN+rVV10": -5.13, "CCSD(T) on a cluster": -5.26, "HSE06-D3(BJ)": -4.96, "rev-vdW-DF2": -4.75, "RPBE": -4.19, "ωB97M-V on a cluster": -5.25}, "agreement": "The slab's 3 methods with dispersion agree on the sign, and span 0.38 eV, or 7% of r²SCAN+rVV10's value. RPBE, without dispersion, has the same sign as r²SCAN+rVV10.", "zero_point_term_to_add_eV": {"r²SCAN+rVV10": 0.05}}], "rate_constants": {"about": "log₁₀ of rates in s⁻¹ over one saddle at one site, by harmonic transition-state theory. Each takes its method's energies, and r²SCAN+rVV10's quantum vibrations of the atoms that the zero-point terms cover, with those under 50 cm⁻¹ raised to that. The spread is that of the methods with dispersion. It isn't the whole error, since tunnelling, other paths, anharmonic motion and the other atoms' entropy are left out. None is given where a barrier is too low for the theory, or from a molecule that the method binds by under 3kT. They haven't been checked against measurements, and aren't rates of growth or etching.", "tables": [{"of": "From the gas over the saddle. It's for a free site and an ideal gas at 1 Torr, and holds while adsorbed molecules mostly desorb again. None is given where they would mostly fill the site.", "rates": [{"celsius": 25, "log10_per_second": {"r²SCAN+rVV10": -2.9, "HSE06-D3(BJ)": -11.7, "rev-vdW-DF2": -1.4, "RPBE": -10.3}, "spread_in_decades": 10.3}, {"celsius": 250, "log10_per_second": {"r²SCAN+rVV10": -0.7, "HSE06-D3(BJ)": -5.7, "rev-vdW-DF2": 0.1, "RPBE": -4.9}, "spread_in_decades": 5.8}, {"celsius": 600, "log10_per_second": {"r²SCAN+rVV10": 0.7, "HSE06-D3(BJ)": -2.3, "rev-vdW-DF2": 1.2, "RPBE": -1.8}, "spread_in_decades": 3.5}]}, {"of": "From the path's start over the saddle. The molecule can desorb instead, so this doesn't rank gases by how readily they react.", "rates": [{"celsius": 25, "log10_per_second": {"r²SCAN+rVV10": 2.7, "HSE06-D3(BJ)": -4.8, "rev-vdW-DF2": 5.0, "RPBE": null}, "spread_in_decades": 9.8}, {"celsius": 250, "log10_per_second": {"r²SCAN+rVV10": 6.7, "HSE06-D3(BJ)": 2.4, "rev-vdW-DF2": 8.0, "RPBE": null}, "spread_in_decades": 5.6}, {"celsius": 600, "log10_per_second": {"r²SCAN+rVV10": 8.8, "HSE06-D3(BJ)": null, "rev-vdW-DF2": null, "RPBE": null}}]}, {"of": "Backwards from the path's end over the saddle.", "rates": [{"celsius": 25, "log10_per_second": {"r²SCAN+rVV10": -78.3, "HSE06-D3(BJ)": -84.3, "rev-vdW-DF2": -70.4, "RPBE": -69.9}, "spread_in_decades": 13.9}, {"celsius": 250, "log10_per_second": {"r²SCAN+rVV10": -39.4, "HSE06-D3(BJ)": -42.8, "rev-vdW-DF2": -34.9, "RPBE": -34.6}, "spread_in_decades": 7.9}, {"celsius": 600, "log10_per_second": {"r²SCAN+rVV10": -18.7, "HSE06-D3(BJ)": -20.7, "rev-vdW-DF2": -16.0, "RPBE": -15.8}, "spread_in_decades": 4.7}]}]}, "notes": ["CCSD(T) on a cluster gave no energy for the saddle. A closed shell or a doublet on the cluster can't stand for the slab's spin.", "ωB97M-V on a cluster gave no energy for the saddle. A closed shell or a doublet on the cluster can't stand for the slab's spin."], "states": {"about": "All of these are r²SCAN+rVV10's, unless a key names another method. An atom's number is its place in the cell, and a bonded neighbour is any atom within about 1.3 times the sum of the covalent radii, which at a saddle can be a mere contact. Energies count from the surface before the step, with any arriving gas far away. An imaginary wavenumber is from DFT's curvature along a direction that the optimiser's model gave, so its size is roughly a lower limit. Stiff vibrations are the harmonic ones above 1300 cm⁻¹, of the atoms around the reacting bonds alone. An atom's moment is that within its Voronoi cell. A slab's gap and edges are those of the whole thin slab at its k-points, surface states and underside included, so they aren't the material's own. Those points omit Γ, so they can overstate even the slab's gap, and serve only to compare states. Where a molecule has no bound empty level, its LUMO is a state of its box. The dipole is the whole cell's, and is positive where its positive end is on top. Bader's charges are left out where their basins were doubtful, and on a slab with covalent bonds between like atoms, where their signs can mislead. Hirshfeld's are on another scale, and are usually several times smaller. ", "in_order": [{"state": "the surface before the step", "is": "a minimum", "stiff_vibrations_per_cm": [2146, 2149], "bonded_neighbours_Å": {"Si49": "F84 1.62, Si58 2.34, Si56 2.35, Si46 2.35"}, "hirshfeld_charges_e": {"Si49": 0.18}, "gap_eV": {"r²SCAN+rVV10": 2.08, "HSE06-D3(BJ)": 2.51}, "band_edges_from_the_vacuum_eV": {"r²SCAN+rVV10": {"highest_filled": -5.45, "lowest_empty": -3.37}, "HSE06-D3(BJ)": {"highest_filled": -5.7, "lowest_empty": -3.18}}, "dipole_e_Å": -0.1}, {"state": "the arriving gas", "is": "a molecule of H₂O₂", "lengths_Å": {"O85–O86": 1.45}, "stiff_vibrations_per_cm": [1326, 1430, 3721, 3733], "bonded_neighbours_Å": {"O85": "H87 0.97, O86 1.45", "O86": "H88 0.97, O85 1.45"}, "hirshfeld_charges_e": {"O85": -0.16, "O86": -0.16}, "homo_lumo_gap_eV": {"r²SCAN+rVV10": 5.91, "HSE06-D3(BJ)": 7.35}}, {"state": "the path's start", "is": "a minimum", "energy_eV": -0.31, "lengths_Å": {"O85–O86": 1.46, "Si49–O85": 3.24}, "stiff_vibrations_per_cm": [1309, 1472, 2136, 2163, 3663, 3672], "bonded_neighbours_Å": {"Si49": "F84 1.64, Si56 2.34, Si58 2.35, Si46 2.36", "O85": "H87 0.97, O86 1.46", "O86": "H88 0.97, O85 1.46"}, "hirshfeld_charges_e": {"Si49": 0.17, "O85": -0.14, "O86": -0.15}, "gap_eV": {"r²SCAN+rVV10": 2.08, "HSE06-D3(BJ)": 2.51}, "dipole_e_Å": -0.36}, {"state": "the saddle", "is": "a saddle", "energy_eV": 0.28, "lengths_Å": {"O85–O86": 1.75, "Si49–O85": 1.87}, "imaginary_wavenumber_per_cm": 489, "stiff_vibrations_per_cm": [2120, 2130, 3716, 3731], "bonded_neighbours_Å": {"Si49": "F84 1.64, O85 1.87, Si58 2.35, Si46 2.45, Si56 2.47", "O85": "H87 0.97, Si49 1.87", "O86": "H88 0.97"}, "hirshfeld_charges_e": {"Si49": 0.2, "O85": -0.1, "O86": -0.21}, "moments_muB": {"cell": 0.0, "O86": 0.18}, "gap_eV": {"r²SCAN+rVV10": 0.83, "HSE06-D3(BJ)": 1.19}, "dipole_e_Å": -0.17}, {"state": "the path's end", "is": "a minimum", "energy_eV": -5.13, "lengths_Å": {"O85–O86": 3.03, "Si49–O85": 1.63}, "stiff_vibrations_per_cm": [1646, 2183, 2184, 3748, 3851], "bonded_neighbours_Å": {"Si49": "F84 1.61, O85 1.63, Si58 2.31, Si46 2.37", "O85": "Si49 1.63, Si56 1.65", "O86": "H88 0.96, H87 0.96"}, "hirshfeld_charges_e": {"Si49": 0.31, "O85": -0.29, "O86": -0.3}, "gap_eV": {"r²SCAN+rVV10": 2.04, "HSE06-D3(BJ)": 2.48}, "dipole_e_Å": -0.29, "other_bonds_since_the_reactants": "Si56–O85 and O86–H87 formed, and Si49–Si56 and O85–H87 parted"}]}, "structures": {"about": "Positions in Å of the reacting groups and the atoms that hold them, with the vacuum along +z. The minima and saddles are r²SCAN+rVV10's. The slab is periodic in its plane, so two bonded atoms may be printed a cell apart.", "the path's start": "Si46 5.77 2.73 12.95; Si49 5.76 4.12 14.85; Si56 3.83 5.44 14.88; Si58 7.70 5.44 14.87; F84 5.78 3.08 16.12; O85 5.75 5.48 17.79; O86 6.86 4.63 18.20; H87 6.24 6.22 17.41; H88 6.62 3.82 17.72", "the saddle": "Si46 5.73 2.81 13.02; Si49 5.82 4.10 15.10; Si56 3.77 5.45 14.86; Si58 7.74 5.44 14.88; F84 5.98 2.68 15.90; O85 5.35 4.76 16.79; O86 6.37 4.43 18.16; H87 5.47 5.71 16.88; H88 6.27 3.47 18.08", "the path's end": "Si46 5.76 2.73 12.98; Si49 6.07 3.96 14.98; Si56 3.53 5.61 15.00; Si58 7.81 5.48 14.87; F84 6.38 2.83 16.09; O85 4.81 4.78 15.62; O86 6.43 4.99 18.17; H87 5.63 5.03 17.64; H88 6.60 4.04 18.26"}, "notes_on_the_results": {"doubts": ["By the path's end, Si49–Si56 and O85–H87 parted too. The search didn't ask for that, and the energies include it."]}, "run_times": ["search for the step's paths with the learned potential PET-MAD and D3(BJ), 2 runs (88 atoms): 2,214 to 5,929 s each on 16 vCPUs (AMD EPYC).", "starts for a second search with the learned potential PET-MAD and D3(BJ), 2 runs (88 atoms): 298 to 300 s each on 8 vCPUs (AMD EPYC).", "searches for saddles and their ends with a learned potential, and not DFT, 2 runs (88 atoms): 77 to 189 s each on one shared H100.", "search for the lowest product with the learned potential PET-MAD and D3(BJ) (88 atoms): 349 s on 16 vCPUs (AMD EPYC).", "single points of a molecule or a capped cluster in HSE06-D3(BJ), ωB97M-V, r²SCAN+rVV10, in a triple-zeta basis, in PySCF, 4 runs (4 to 24 atoms): 19 to 270 s each on 8 vCPUs (AMD EPYC, Intel Xeon).", "CCSD(T) of a molecule or a capped cluster in a triple-zeta basis, with MP2 in a quadruple-zeta one, in PySCF, 3 runs (20 to 24 atoms): 316 to 1,395 s each on 16 vCPUs (AMD EPYC, Intel Xeon).", "CCSD(T) of a molecule or a capped cluster in a triple-zeta basis, with MP2 in a quadruple-zeta one, in PySCF (4 atoms): 10 s on 8 vCPUs (AMD EPYC).", "search for open lines to the bond with the learned potential PET-MAD and D3(BJ) (88 atoms): 509 s on 16 vCPUs (Intel Xeon).", "search for an intact product with the learned potential PET-MAD and D3(BJ) (88 atoms): 466 s on 16 vCPUs (AMD EPYC)."]}